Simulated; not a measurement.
{"formula": "Rh2Pt3Cu3", "space_group": "Immm", "property": "Bader charges", "method": {"name": "r²SCAN, with Bader's analysis of the density", "program": "our DFT code", "known_error": "In our tests on over 100 crystals, our DFT code's and VASP's mean charges of an element differed by 0.01 e in the median, and by about 0.3 e at most, in perchlorates, where our DFT code's match a calculation with all the electrons."}, "notes": ["A Bader charge is not an oxidation state: in a salt it's usually smaller, and in an alloy it also counts how the atoms share the space.", "Our own script averages the atoms' charges, and gives any maximum of the density on a bond between two like atoms of a non-metal or metalloid to those atoms.", "Electrons between the atoms, as in an electride, count as an atom's unless the density has a maximum there.", "The values leave out spin–orbit coupling.", "The remaining notes are on the crystal's structure and ground state.", "The magnetic orders were compared without spin–orbit coupling, which is strong on Rh, and can change which is lowest.", "r²SCAN can give a metal moments that are too large, or that the real one lacks, and can choose the wrong order."], "values": {"mean_charges_e": {"Rh": 0.05, "Pt": -0.4, "Cu": 0.37}, "mean_basin_volumes_Å3": {"Rh": 14.1, "Pt": 16.8, "Cu": 10.2}}, "structure": {"cell": {"a": 3.695, "b": 3.817, "c": 15.485}, "sites": [["Rh", "4i", 0, 0, 0.2498], ["Pt", "2a", 0, 0, 0], ["Pt", "4j", 0.5, 0, 0.3753], ["Cu", "2c", 0.5, 0.5, 0], ["Cu", "4j", 0.5, 0, 0.1238]], "relaxed_in": "r²SCAN", "starting_structure": "a calculated one from the Alexandria database"}, "ground_state": {"method": "r²SCAN", "program": "our DFT code", "energy_above_hull_meV_per_atom": 65, "magnetic_order": "antiferromagnetic"}, "run_times": {"this_property": ["Our DFT code, r²SCAN single point with Bader charges (16 atoms, 400 k-points, spin-polarised): 2.0 min on 16 vCPUs (AMD EPYC)."]}}